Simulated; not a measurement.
{"formula": "BaLa2Mn6Si6", "space_group": "I4/mmm", "property": "altermagnetism and spin splitting", "method": {"name": "r²SCAN", "program": "dft", "known_error": "Its classing of a given order agreed with a second analysis for all 137 antiferromagnets in our tests, so it is as sure as the calculated order and structure."}, "notes": ["These values belong to the calculated collinear order, which may well not be the real one, and another order would have others.", "The remaining notes are on the crystal's structure and ground state.", "r²SCAN can give a metal moments that are too large, or that the real one lacks, and can choose the wrong order.", "r²SCAN's large moments on Mn made several metals' volumes over 5% too large in our tests."], "structure": {"cell": {"a": 4.227, "c": 32.747}, "sites": [["Ba", "2a", 0, 0, 0], ["La", "4e", 0, 0, 0.3304], ["Mn", "4d", 0, 0.5, 0.25], ["Mn", "8g", 0, 0.5, 0.091], ["Si", "4e", 0, 0, 0.1329], ["Si", "4e", 0, 0, 0.2082], ["Si", "4e", 0, 0, 0.449]], "relaxed_in": "r²SCAN", "starting_structure": "a calculated one, made by putting other elements into a structure from the Materials Project or the Crystallography Open Database and relaxing it with the learned potential PET-OMat"}, "values": {"is_altermagnet": false, "largest_spin_moment_within_a_sphere_μB": 3.56, "best_other_order_less_best_altermagnet_meV_per_magnetic_atom": -17}, "ground_state": {"method": "r²SCAN", "program": "dft", "energy_above_hull_meV_per_atom": 11, "magnetic_order": "antiferromagnetic"}, "notes_on_the_results": {"notes": ["In the calculated order, spins are opposed in all of the Mn1–Mn1 pairs at 2.99 Å and in all of the Mn2–Mn2 pairs at 2.99 Å. An element's sites are numbered as they come in the structure. The real crystal's pattern can be another.", "It isn't an altermagnet, since a translation takes one spin's atoms to the other's, which makes the two spins' bands the same at every k-point. Of the orders that were searched, the best altermagnet lies 17 meV per Mn higher. That compares the best order of each sort on the structure and k-points of the search's rougher runs, and so leaves out what each gains by relaxing. The two oppose about the same shares of the near pairs of spins, so a list of orders by those shares may show them as one."]}}